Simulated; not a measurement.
{"formula": "K2SeS2O6", "space_group": "P2_1/c", "property": "Bader charges", "method": {"name": "r²SCAN, with Bader's analysis of the density", "program": "our DFT code", "known_error": "In our tests on over 100 crystals, our DFT code's and VASP's mean charges of an element differed by 0.01 e in the median, and by about 0.3 e at most, in perchlorates, where our DFT code's match a calculation with all the electrons."}, "notes": ["A Bader charge is not an oxidation state: in a salt it's usually smaller, and in an alloy it also counts how the atoms share the space.", "Our own script averages the atoms' charges, and gives any maximum of the density on a bond between two like atoms of a non-metal or metalloid to those atoms.", "The remaining notes are on the crystal's structure and ground state.", "The gap in r²SCAN is typically 20 to 30% too narrow, by our tests."], "structure": {"cell": {"a": 9.602, "b": 5.985, "c": 15.143, "beta": 110.14}, "sites": [["K", "4e", 0.0522, 0.2201, 0.1846], ["K", "4e", 0.2765, 0.2286, 0.9699], ["Se", "4e", 0.3686, 0.6686, 0.6991], ["S", "4e", 0.1523, 0.7104, 0.0893], ["S", "4e", 0.3061, 0.7413, 0.8286], ["O", "4e", 0.0345, 0.7293, 0.6254], ["O", "4e", 0.1521, 0.6638, 0.5069], ["O", "4e", 0.1663, 0.0302, 0.58], ["O", "4e", 0.2093, 0.5563, 0.8337], ["O", "4e", 0.2286, 0.5439, 0.3128], ["O", "4e", 0.4478, 0.7429, 0.9051]], "relaxed_in": "r²SCAN", "starting_structure": "a measured one from the Crystallography Open Database"}, "values": {"mean_charges_e": {"K": 0.9, "Se": 0.01, "S": 3.27, "O": -1.39}, "mean_basin_volumes_Å3": {"K": 20.2, "Se": 34.3, "S": 5.9, "O": 18.2}}, "ground_state": {"method": "r²SCAN", "program": "our DFT code", "energy_above_hull_meV_per_atom": 57, "magnetic_order": "none"}, "notes_on_the_results": {"notes": ["The basins leave out 4% of the cell, where the density is under 0.001 electrons per bohr³."]}, "run_times": {"this_property": ["Our DFT code, r²SCAN single point with Bader charges (44 atoms, 48 k-points): 40 s on 16 vCPUs (AMD EPYC)."]}}